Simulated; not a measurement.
{"formula": "Mn2Ni2IrPtAl2", "space_group": "P-4m2", "property": "optical response and colour of a metal", "method": {"name": "r²SCAN", "program": "dft", "known_error": "In our tests on 21 metals, its reflectance near 633 nm missed the measured one by 4 percentage points in the median, but by 19 to 28 in copper, TiN and AuAl₂, and in an earlier test by 38 in VN."}, "notes": ["The spectrum is that of independent particles, without local fields or spin–orbit coupling. The free electrons' damping isn't calculated, but taken as 0.1 eV. The transitions between bands are smeared by 0.1 eV, and their lifetimes, which would smooth peaks and dips, are left out.", "A reflectance is a flat surface's at normal incidence, and the colour is that of its mirror reflection in daylight. They and ε are means over polarisations. The film is free-standing and has that mean ε, and the sunlight is AM1.5G. The sphere is far smaller than the wavelength, and a value for a range is a mean over photon energy.", "These are the figures of the magnetic order that is given, and can change much with that order. The plasma energy and colour can be far off if the moments are false.", "The lowest plasmon is taken as the first energy at which ε₁ rises through zero with an ε₂ under 2, or under 5 if that zero is sharp. The strongest peak of energy loss can lie far higher. Over 8 eV ε₁ often grazes zero, so the plasmon can be many eV wide, and another zero could have counted. Its energy hasn't been tested against measurement.", "The remaining notes are on the crystal's structure and ground state.", "r²SCAN can give a metal moments that are too large, or that the real one lacks, and can choose the wrong order."], "structure": {"cell": {"a": 4.189, "c": 6.043}, "sites": [["Mn", "2g", 0, 0.5, 0.2483], ["Ni", "1a", 0, 0, 0], ["Ni", "1c", 0.5, 0.5, 0.5], ["Ir", "1b", 0.5, 0.5, 0], ["Pt", "1d", 0, 0, 0.5], ["Al", "2g", 0, 0.5, 0.7539]], "relaxed_in": "r²SCAN", "starting_structure": "a calculated one from the Open Quantum Materials Database"}, "values": {"unscreened_plasma_energy_of_free_electrons_eV": 5.59, "least_unscreened_plasma_energy_over_polarisations_eV": 5.51, "polarisation_of_plasmon_and_onset": "none, as they are those of the mean ε", "lowest_plasmon_eV": 18.0, "interband_onset_eV": null, "reflectance_percent": {"450 nm": 44, "550 nm": 46, "633 nm": 50, "650 nm": 50}, "permittivity_at_633_nm": {"ε1": -0.53, "ε2": 15}, "interband_ε2": {"0.5 eV": 50, "0.75 eV": 22, "1 eV": 12, "1.25 eV": 8.6, "1.5 eV": 11, "2 eV": 15, "3 eV": 9.7, "5 eV": 8.0}, "plasmonic_quality_−ε1/ε2_at_633_nm": 0.03, "colour_CIELAB": {"L*": 74, "a*": 3, "b*": 4, "C*": 5}, "sunlight_absorbed_by_an_opaque_piece_percent": 42, "daylight_through_a_10_nm_film_percent": 33, "width_of_hyperbolic_range_eV": 0.0, "absorption_of_a_small_sphere_in_water_um2_per_um3": {"400 to 700 nm": 19, "700 to 1350 nm": 8.5}, "mean_interband_ε2_from_800_to_2500_nm": 17}, "ground_state": {"method": "r²SCAN", "program": "dft", "energy_above_hull_meV_per_atom": 26, "magnetic_order": "ferromagnetic"}, "notes_on_the_results": {"notes": ["The free electrons' plasma energy is 5.59 eV (5.5 across c and 5.7 along c). The mean ε₁ first rises through zero at 1.56 eV, but with an ε₂ of 14 that is too damped to count as a plasmon. The lowest zero that is sharp, or has little loss, is the plasmon at 18.00 eV.", "Up to 8 eV, the mean ε₂ of the transitions between bands has local peaks of 15 at 1.8 eV and 14 at 4.0 eV. It is already over 1 at 0.3 eV, the lowest energy that is looked at, so no onset is given. A clear window, in which it stays under 1 just above the plasmon, is looked for only where the plasmon lies under 5 eV.", "At 633 nm, by axis, ε is 0.37 + 16i across c and −2.3 + 14i along c.", "Between 0.5 and 5 eV, a small sphere of it in water absorbs with its most prominent peak at 3.10 eV, where its cross-section for each volume is 29 μm² per μm³ and ε is 1.2 + 8.8i. By 5 eV that cross-section has risen further, to 60. The sphere's plasmon needs ε₁ near −3.5 and a small ε₂.", "From 1.52 eV to 2.02 eV, ε₁ is negative for one polarisation and positive for another, and that is the widest of several such stretches. But to count as hyperbolic it has to be larger in size than ε₂ in both, and no such range is 0.05 eV wide. Within that stretch it comes nearest at 1.72 eV, where ε is 1.2 + 16i across c and −1.2 + 15i along c."]}, "run_times": {"this_property": ["r²SCAN single point with independent-particle optics (8 atoms, 810 k-points, 405-point k-mesh for the optics, 126 bands, k·p interpolation between the k-points, spin-polarised): 2.6 min on 4 vCPUs (AMD EPYC)."]}}